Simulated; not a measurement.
{"formula": "HgCd2Te3", "space_group": "Cc", "property": "Seebeck coefficient against doping and temperature", "of": {"carriers": "holes"}, "method": {"name": "Boltzmann equation at a constant relaxation time, on HSE06's bands with spin–orbit coupling, as our own script fitted them to its levels and r²SCAN's", "program": "The DFT code and BoltzTraP2 26.3.1", "known_error": "In our tests on 16 doped crystals with gaps under 1 eV in r²SCAN, it missed 66 measured coefficients by 20 μV/K in the median, and nine in ten by under 70."}, "notes": ["BoltzTraP2 interpolated the bands from 328 k-points that symmetry leaves distinct, and misses further points near the edges by about 1 meV.", "Each mass is that of one parabolic band with as many holes and the same conductivity or Seebeck coefficient. Those are of the holes alone, and count the undoped crystal's own among them.", "The values without an axis are for grains of all orientations side by side. In so low a symmetry the axes are the conductivity's principal ones, which are found anew at each doping and temperature.", "While one sign of carrier conducts, the coefficient depends on how the relaxation time changes with energy, and not on its length. The second set of values has scattering in proportion to the density of states, which in doped crystals missed measurements by more, nearly always falling short, and sometimes had the wrong sign.", "The highest power factor is sought among the dopings of 10¹⁷ to 10²¹ per cm³ that give the coefficient the carriers' own sign, and leave the Fermi level within 0.5 eV of the gap.", "Doping only moves the Fermi level in the static crystal's bands, which is crude at 10²¹ per cm³. Phonon drag and polarons are left out, and whether the crystal can be so doped or so heated isn't calculated.", "The remaining notes are on the crystal's structure and ground state.", "The ground state's two gaps alone don't show whether spin–orbit coupling has inverted the bands.", "Without spin–orbit coupling, a narrow gap in r²SCAN+rVV10 of a compound of Sb, Te, Hg or Tl can be too wide as well as too narrow.", "With spin–orbit coupling a gap in r²SCAN+rVV10 is usually too narrow, unless the bands are inverted, so it needn't be nearer the real one than the gap without."], "caution": "Some of these results are doubtful; see the notes after them.", "values": {"net_doping_per_cm3": [1e+18, 1e+19, 1e+20, 1e+21], "seebeck_coefficient_microvolt_per_K": {"300 K": [448, 255, 96, 29], "600 K": [543, 347, 166, 53], "900 K": [463, 403, 216, 75]}, "seebeck_coefficient_with_scattering_by_density_of_states_microvolt_per_K": {"300 K": [391, 203, 61, 13], "600 K": [469, 290, 114, 21], "900 K": [-338, 298, 156, 30]}, "seebeck_coefficient_by_axis_microvolt_per_K": {"best conducting": {"300 K": [449, 256, 96, 32], "600 K": [543, 347, 165, 61], "900 K": [465, 405, 219, 85]}, "second": {"300 K": [448, 255, 96, 26], "600 K": [543, 347, 166, 50], "900 K": [463, 402, 215, 70]}, "third": {"300 K": [448, 255, 96, 27], "600 K": [543, 347, 166, 49], "900 K": [460, 403, 216, 70]}}, "conductivity_over_relaxation_time_1e18_per_ohm_m_s": {"300 K": [0.058, 0.58, 5.5, 44], "600 K": [0.054, 0.54, 5.2, 42], "900 K": [0.059, 0.51, 4.9, 41]}, "conductivity_over_relaxation_time_by_axis_1e18_per_ohm_m_s": {"best conducting": {"300 K": [0.058, 0.58, 5.5, 44], "600 K": [0.055, 0.55, 5.2, 44], "900 K": [0.059, 0.51, 5.0, 43]}, "second": {"300 K": [0.058, 0.58, 5.5, 43], "600 K": [0.055, 0.54, 5.2, 42], "900 K": [0.059, 0.51, 4.9, 39]}, "third": {"300 K": [0.058, 0.57, 5.4, 43], "600 K": [0.054, 0.54, 5.2, 41], "900 K": [0.058, 0.5, 4.9, 39]}}, "undoped_seebeck_coefficient_microvolt_per_K": {"600 K": -439, "900 K": -284}, "undoped_seebeck_coefficient_with_scattering_by_density_of_states_microvolt_per_K": {"600 K": -590, "900 K": -388}, "undoped_seebeck_coefficient_by_axis_microvolt_per_K": {"best conducting": {"600 K": -441, "900 K": -287}, "second": {"600 K": -438, "900 K": -284}, "third": {"600 K": -436, "900 K": -283}}, "undoped_conductivity_over_relaxation_time_1e18_per_ohm_m_s": {"600 K": 0.0029, "900 K": 0.052}, "undoped_conductivity_over_relaxation_time_by_axis_1e18_per_ohm_m_s": {"best conducting": {"600 K": 0.0029, "900 K": 0.052}, "second": {"600 K": 0.0029, "900 K": 0.052}, "third": {"600 K": 0.0029, "900 K": 0.052}}, "undoped_carriers_of_each_sign_per_cm3": {"600 K": 7200000000000000.0, "900 K": 1.5e+17}, "fermi_level_below_the_valence_band_top_eV": {"300 K": [-0.07, 0.0, 0.1, 0.41], "600 K": [-0.2, -0.07, 0.08, 0.4], "900 K": [-0.34, -0.17, 0.04, 0.39]}, "conductivity_mass_in_electron_masses": {"300 K": [0.48, 0.49, 0.51, 0.65], "600 K": [0.52, 0.52, 0.54, 0.66], "900 K": [0.55, 0.55, 0.57, 0.69]}, "seebeck_mass_in_electron_masses": {"300 K": [0.7, 0.71, 0.74, 0.96], "600 K": [0.74, 0.74, 0.76, 0.9], "900 K": [0.78, 0.78, 0.79, 0.86]}, "highest_power_factor_over_relaxation_time_1e10_W_per_m_K2_s": {"300 K": 5.3, "600 K": 15, "900 K": 28}, "doping_at_that_power_factor_per_cm3": {"300 K": 6e+19, "600 K": 2e+20, "900 K": 4e+20}, "seebeck_coefficient_at_that_power_factor_microvolt_per_K": {"300 K": 130, "600 K": 126, "900 K": 126}, "gap_of_these_bands_eV": 0.72}, "structure": {"cell": {"a": 7.985, "b": 13.828, "c": 7.989, "beta": 109.52}, "sites": [["Hg", "4a", 0, 0.0832, 0], ["Cd", "4a", -0.0007, 0.4168, 0.0005], ["Cd", "4a", 0.0005, 0.25, 0.5005], ["Te", "4a", 0.3751, 0.2497, 0.6261], ["Te", "4a", 0.3744, 0.4164, 0.1247], ["Te", "4a", 0.3759, 0.0835, 0.126]], "relaxed_in": "r²SCAN+rVV10", "starting_structure": "a calculated one from the Alexandria database"}, "ground_state": {"method": "r²SCAN+rVV10", "program": "dft", "energy_above_hull_meV_per_atom": 4, "magnetic_order": "none"}, "notes_on_the_results": {"notes": ["The bands are r²SCAN's, corrected by a fit to HSE06's own levels at 36 k-points. Near the edges the fit misses a point that is left out of it by about 4 meV, on average.", "The bands have a gap of 0.72 eV, against a gap of 0.38 eV in r²SCAN with spin–orbit coupling. HSE06 was made self-consistent on a thin k-mesh, which can widen a narrow gap by about 0.05 eV.", "Within 0.3 eV of their top, the valence bands have maxima at Γ (one valley, shared by 2 bands).", "The undoped crystal's own electrons and holes change the coefficient by 10 μV/K or more up to 10¹⁸ per cm³ at 900 K, and the second set's often at heavier doping and lower temperature too. Those values hang on the gap, and on giving electrons and holes the same relaxation time.", "The undoped values hang on the gap, and the coefficient above all on the assumption that electrons and holes have the same relaxation time. At 600 K they hold only for a perfect crystal, since a real one's defects can outnumber so few carriers. At 300 K the gap is too wide for the sums to give them."]}, "run_times": {"this_property": ["r²SCAN single point, 2 runs (12 atoms): 14 s (3×3×3 k-mesh) and 47 s (96 k-points) on 4 vCPUs (Intel Xeon 6975P-C).", "r²SCAN single point with band energies, 2 runs (12 atoms, 63 k-points): 19 s (bands at 5 k-points) and 47 s (bands at 84 k-points) on 4 vCPUs (AMD EPYC 9R45).", "r²SCAN+SOC single point with band energies, 9 runs (12 atoms, 60 k-points): from 37 s (bands at 6 k-points) to 1.8 min (bands at 63 k-points) on 16 vCPUs (AMD EPYC), summing to 11 min.", "Gaussian-process model of a hybrid's correction to the bands, 3 runs: 1 to 2 s each on 4 vCPUs (AMD EPYC), summing to 4 s.", "HSE06+SOC single point with band energies, 5 runs (12 atoms, 12 k-points, bands at 6 k-points, light settings): 1.9 to 2.4 min each on 32 vCPUs (AMD EPYC), summing to 11 min.", "BoltzTraP2, band interpolation and Boltzmann transport (12 atoms, 12 bands, 328 irreducible k-points): 9 s on 4 vCPUs (AMD EPYC).", "BoltzTraP2, band interpolation and search for valleys (12 atoms, 12 bands, 328 irreducible k-points): 7 s on 4 vCPUs (AMD EPYC).", "Together these used 8.9 vCPU-hours."]}}